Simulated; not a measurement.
{"formula": "Y2Zr2O7", "space_group": "C2/m", "property": "band gap", "method": {"name": "HSE06, without phonons or spin–orbit coupling, but for the values that name the coupling", "program": "dft"}, "notes": ["Coordinates of k are in the reciprocal axes of the conventional cell."], "caution": "The crystal's structure or ground state is in some doubt; see the notes after the results.", "values": {"band_gap_eV": 5.98, "gap_type": "indirect", "valence_top_at": "zone-boundary point k = (0, 1, 0.5)", "conduction_bottom_at": "Γ", "least_direct_gap_eV": 6.03, "least_direct_gap_at": "Γ", "band_gap_with_spin_orbit_eV": 5.98}, "structure": {"cell": {"a": 6.941, "b": 9.44, "c": 5.564, "beta": 99.84}, "sites": [["Y", "4g", 0, 0.3087, 0], ["Zr", "4i", 0.2569, 0, 0.4007], ["O", "2c", 0, 0, 0.5], ["O", "4i", 0.442, 0, 0.7315], ["O", "8j", 0.2328, 0.1742, 0.2009]], "relaxed_in": "r²SCAN", "starting_structure": "a calculated one from the Materials Project"}, "ground_state": {"method": "r²SCAN", "program": "dft", "energy_above_hull_meV_per_atom": 127, "band_gap_eV": 4.96, "magnetic_order": "none"}, "notes_on_the_results": {"notes": ["Spin–orbit coupling doesn't change the gap in r²SCAN on this structure, and so is taken not to change HSE06's.", "The remaining notes are on the crystal's structure and ground state.", "Another structure of this formula, one from the Materials Project in space group Fd-3m, lies 73 meV per atom below the crystal."], "on_the_method": {"known_error": "In our tests on crystals other than halides to which it gave 4 to 6 eV, HSE06 missed 14 measured band gaps by 0.4 eV on average, nearly always too narrow, and 28 edges of absorption by as much, either way."}}, "run_times": {"this_property": ["HSE06 single point with band energies (11 atoms, 36 k-points, bands at 6 k-points): 18 s on 16 vCPUs (AMD EPYC).", "r²SCAN+SOC single point with band energies (11 atoms, 60 k-points, with a search for the band edges over many further k-points): 14 s on 16 vCPUs (AMD EPYC).", "Together these used 8.5 vCPU-minutes.", "Of these, the runs added for a study of the band edges with spin–orbit coupling (methods run: r²SCAN+SOC) used 3.7 vCPU-minutes.", "A calculation may also rest on runs that weren't added for it."]}}